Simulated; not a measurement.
{"formula": "Pr2WC2", "space_group": "P4_2/mnm", "property": "optical response and colour of a metal", "method": {"name": "r²SCAN", "program": "our DFT code", "known_error": "In our tests on 21 metals, its reflectance near 633 nm missed the measured one by 4 percentage points in the median, but by 19 to 28 in copper, TiN and AuAl₂, and in an earlier test by 38 in VN."}, "notes": ["The spectrum is that of independent particles, without local fields or spin–orbit coupling. The free electrons' damping isn't calculated, but taken as 0.1 eV. The transitions between bands are smeared by 0.1 eV, and their lifetimes, which would smooth peaks and dips, are left out.", "A reflectance is a flat surface's at normal incidence, and the colour is that of its mirror reflection in daylight. They and ε are means over polarisations. The film is free-standing and has that mean ε, and the sunlight is AM1.5G. The sphere is far smaller than the wavelength, and a value for a range is a mean over photon energy.", "The 4f electrons of Pr are held in the core, so every transition from or to them is missing.", "The lowest plasmon is taken as the first energy at which ε₁ rises through zero with an ε₂ under 2, or under 5 if that zero is sharp. The strongest peak of energy loss can lie far higher. Over 8 eV ε₁ often grazes zero, so the plasmon can be many eV wide, and another zero could have counted. Its energy hasn't been tested against measurement.", "The remaining notes are on the crystal's structure and ground state.", "Pr is calculated as trivalent, with its 4f electrons held in the core, so their moment and levels are left out. Its PAW file is pslibrary's, regenerated with an added f projector that was set by agreement with VASP.", "The ground state's values with spin–orbit coupling are our DFT code's without it, plus the changes that VASP finds in r²SCAN, since our DFT code can't add it with our PAW files that hold 4f electrons in the core."], "structure": {"cell": {"a": 5.835, "c": 10.541}, "sites": [["Pr", "8j", 0.1956, 0.1956, 0.3433], ["W", "4f", 0.177, 0.177, 0], ["C", "4c", 0, 0.5, 0], ["C", "4e", 0, 0, 0.1389]], "relaxed_in": "r²SCAN", "starting_structure": "a calculated one from the Materials Project"}, "values": {"unscreened_plasma_energy_of_free_electrons_eV": 2.38, "least_unscreened_plasma_energy_over_polarisations_eV": 1.48, "polarisation_of_plasmon_and_onset": "across c", "interband_onset_eV": null, "reflectance_percent": {"450 nm": 42, "550 nm": 45, "633 nm": 48, "650 nm": 49}, "permittivity_at_633_nm": {"ε1": 2.3, "ε2": 16}, "interband_ε2": {"0.5 eV": 33, "0.75 eV": 43, "1 eV": 40, "1.25 eV": 25, "1.5 eV": 19, "2 eV": 15, "3 eV": 12, "5 eV": 9.8}, "colour_CIELAB": {"L*": 73, "a*": 3, "b*": 3, "C*": 4}, "sunlight_absorbed_by_an_opaque_piece_percent": 49, "daylight_through_a_10_nm_film_percent": 31, "absorption_of_a_small_sphere_in_water_um2_per_um3": {"400 to 700 nm": 16, "700 to 1350 nm": 5.9}, "mean_interband_ε2_from_800_to_2500_nm": 32}, "ground_state": {"method": "r²SCAN", "program": "our DFT code", "energy_above_hull_meV_per_atom": 0, "magnetic_order_without_4f_moments": "none"}, "notes_on_the_results": {"notes": ["The free electrons' plasma energy is 2.38 eV (2.7 across c and 1.5 along c). The plasmon is given for light polarised across c, where the crystal conducts best. That polarisation's ε₁ first rises through zero at 0.46 eV, but with an ε₂ of 45 that is too damped to count as a plasmon. The lowest zero that is sharp, or has little loss, is the plasmon at 15.40 eV.", "Up to 8 eV, the mean ε₂ of the transitions between bands has a local peak of 43 at 0.8 eV. For light polarised across c, the ε₂ of the transitions between bands is already over 1 at 0.3 eV, the lowest energy that is looked at, so no onset is given. A clear window, in which it stays under 1 just above the plasmon, is looked for only where the plasmon lies under 5 eV.", "At 633 nm, depending on the polarisation, it reflects 51% across c and 43% along c, a contrast of 8 points.", "The absorption of a small sphere of it in water has no strong, clear peak between 0.5 and 5 eV, but rises to 49 μm² per μm³ by 5 eV. The sphere's plasmon needs ε₁ near −3.5 and a small ε₂.", "From 5.32 eV to 5.90 eV, ε₁ is negative for one polarisation and positive for another, and that is the widest of several such stretches. But to count as hyperbolic it has to be larger in size than ε₂ in both, and no such range is 0.05 eV wide. Within that stretch it comes nearest at 5.72 eV, where ε is 1.0 + 8.3i across c and −2.7 + 9.4i along c."]}, "run_times": {"this_property": ["Our DFT code, r²SCAN single point with independent-particle optics (20 atoms, 192 k-points, 165 empty bands): 58 min on 4 vCPUs (Intel Xeon 6975P-C)."]}}